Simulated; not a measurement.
{"formula": "KPb2LaSe4", "space_group": "P2/m", "property": "refractive index and optical absorption", "method": {"name": "r²SCAN with spin–orbit coupling, by independent particles, with the shift that would give HSE06's gap without the coupling, and without excitons, local fields or phonons", "program": "dft", "known_error": "In our tests it missed 15 measured gaps of compounds of Tl, Pb or Bi by 0.4 eV on average, mostly too low, and eight refractive indices were 4% too high."}, "notes": ["Each transition is smeared by 0.1 eV, which limits how well an onset is placed.", "r²SCAN misplaces the f levels of La, so the transitions from or to them are unreliable.", "The remaining notes are on the crystal's structure and ground state.", "Without spin–orbit coupling, the gap in r²SCAN+rVV10 of a compound of Pb, Bi or Po can be far wider than the real one, as it is in PbTe and Bi₂Te₃.", "With spin–orbit coupling a gap in r²SCAN+rVV10 is usually too narrow, so it needn't be nearer the real one than the gap without."], "caution": "Some of these results are doubtful; see the notes after them.", "values": {"refractive_index_at_long_wavelengths": 2.97, "electronic_permittivity": 8.84, "refractive_index_at_589_nm": 3.55, "refractive_index_at_589_nm_by_polarisation": {"at 52° from c": 3.34, "along b": 3.46, "at 33° from a": 3.83}, "birefringence_at_long_wavelengths": 0.162, "birefringence_at_589_nm": 0.489, "abbe_number": null, "onset_of_direct_absorption_at_1_per_μm_eV": 1.72, "onset_above_band_gap_eV": 0.39, "onset_of_direct_absorption_at_10_per_μm_eV": 2.39, "direct_absorption_at_589_nm_per_μm": 5.3, "efficiency_of_an_ideal_solar_cell_0.5_μm_thick_by_direct_absorption_percent": 24.8}, "structure": {"cell": {"a": 7.6, "b": 4.383, "c": 7.575, "beta": 108.61}, "sites": [["K", "1a", 0, 0, 0], ["Pb", "1e", 0.5, 0.5, 0], ["Pb", "1g", 0.5, 0, 0.5], ["La", "1f", 0, 0.5, 0.5], ["Se", "2m", 0.2455, 0, 0.7376], ["Se", "2n", 0.2539, 0.5, 0.2674]], "relaxed_in": "r²SCAN+rVV10", "starting_structure": "a calculated one from the Alexandria database"}, "ground_state": {"method": "r²SCAN+rVV10", "program": "dft", "energy_above_hull_meV_per_atom": 57, "magnetic_order": "none"}, "notes_on_the_results": {"notes": ["Every transition is moved up by 0.21 eV, which without the coupling would make the least direct gap 1.85 eV, as in HSE06. The coupling narrows r²SCAN's least direct gap by 0.52 eV, to 1.12 eV, which the shift makes 1.33 eV. It narrows r²SCAN's band gap by 0.52 eV, and the same change turns the 1.85 eV in HSE06 into 1.33 eV.", "Direct absorption that is under 1 per μm, but can still matter in a thick piece, begins at the least direct gap of 1.33 eV.", "Some polarisation reaches 1 per μm at 1.53 eV, and at 1.90 eV all of them do, a spread of 0.36 eV. The first polarisation lies at 4° from c and the last perpendicular to the bc plane, 88° apart.", "Up to 8 eV, the mean ε₂, smoothed by 0.1 eV, has a peak of 14 at 4.0 eV.", "Light of 589 nm lies above the direct gap, so the index there is the real part of a complex one, which we haven't tested and which can change fast with the wavelength. The mean index rises by 0.3696 from 656 to 486 nm, for an Abbe number of 6.9, which doesn't count, since the crystal absorbs at or near those wavelengths.", "Sunlight (AM1.5G) offers 35.2 mA/cm² above the band gap of 1.33 eV, of which a film 500 nm thick on a mirror, with no reflection at its front, absorbs 26.2. With only the radiative loss of a perfect absorber with that gap, a film's efficiency would be 24.8%.", "Without the coupling, by the same functional and shift, absorption would reach 1 per μm at 2.31 eV, which is 0.46 eV above its band gap of 1.85 eV; the spread between polarisations would be 0.19 eV; at 589 nm the absorption would be 0.25 per μm and the index 3.25; a film's efficiency would be 14.5%."]}, "run_times": {"this_property": ["r²SCAN single point, 2 runs (8 atoms): 13 s (36 k-points) and 35 s (144 k-points) on 4 vCPUs (Intel Xeon).", "r²SCAN single point with band energies, 2 runs (8 atoms, 36 k-points): 11 s (bands at 23 k-points) and 21 s (bands at 109 k-points) on 4 vCPUs (Intel Xeon).", "HSE06 single point with band energies (8 atoms, 48 k-points, bands at 6 k-points): 38 s on 16 vCPUs (Intel Xeon).", "r²SCAN+SOC single point with band energies (8 atoms, 36 k-points, with a search for the band edges over many further k-points): 10 s on 16 vCPUs (Intel Xeon).", "r²SCAN+SOC single point with independent-particle optics (8 atoms, 54 k-points, 1,458-point k-mesh for the optics, 222 bands): 6.6 min on 16 vCPUs (Intel Xeon).", "r²SCAN single point with independent-particle optics (8 atoms, 54 k-points, 1,458-point k-mesh for the optics, 111 bands): 1.9 min on 16 vCPUs (Intel Xeon).", "r²SCAN single point with independent-particle optics (8 atoms, 80 k-points, 111 bands, k·p interpolation between the k-points): 96 s on 4 vCPUs (Intel Xeon).", "Together these used 2.7 vCPU-hours."]}}